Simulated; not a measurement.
{"formula": "YNi2IrB", "space_group": "P4/mmm", "property": "optical response and colour of a metal", "method": {"name": "r²SCAN", "program": "dft", "known_error": "In our tests on 21 metals, its reflectance near 633 nm missed the measured one by 4 percentage points in the median, but by 19 to 28 in copper, TiN and AuAl₂, and in an earlier test by 38 in VN."}, "notes": ["The spectrum is that of independent particles, without local fields or spin–orbit coupling. The free electrons' damping isn't calculated, but taken as 0.1 eV. The transitions between bands are smeared by 0.1 eV, and their lifetimes, which would smooth peaks and dips, are left out.", "A reflectance is a flat surface's at normal incidence, and the colour is that of its mirror reflection in daylight. They and ε are means over polarisations. The film is free-standing and has that mean ε, and the sunlight is AM1.5G. The sphere is far smaller than the wavelength, and a value for a range is a mean over photon energy.", "These are the figures of the magnetic order that is given, and can change much with that order. The plasma energy and colour can be far off if the moments are false.", "The lowest plasmon is taken as the first energy at which ε₁ rises through zero with an ε₂ under 2, or under 5 if that zero is sharp. The strongest peak of energy loss can lie far higher. Over 8 eV ε₁ often grazes zero, so the plasmon can be many eV wide, and another zero could have counted. Its energy hasn't been tested against measurement."], "caution": "The crystal's structure or ground state is in some doubt; see the notes after the results.", "structure": {"cell": {"a": 4.06, "c": 4.114}, "sites": [["Y", "1a", 0, 0, 0], ["Ni", "2e", 0, 0.5, 0.5], ["Ir", "1c", 0.5, 0.5, 0], ["B", "1d", 0.5, 0.5, 0.5]], "relaxed_in": "r²SCAN", "starting_structure": "a calculated one from the Alexandria database"}, "values": {"unscreened_plasma_energy_of_free_electrons_eV": 3.71, "least_unscreened_plasma_energy_over_polarisations_eV": 3.57, "polarisation_of_plasmon_and_onset": "along c", "lowest_plasmon_eV": 14.55, "interband_onset_eV": null, "reflectance_percent": {"450 nm": 46, "550 nm": 51, "633 nm": 53, "650 nm": 52}, "permittivity_at_633_nm": {"ε1": 5.1, "ε2": 22}, "interband_ε2": {"0.5 eV": 40, "0.75 eV": 30, "1 eV": 17, "1.25 eV": 20, "1.5 eV": 20, "2 eV": 22, "3 eV": 13, "5 eV": 7.7}, "colour_CIELAB": {"L*": 77, "a*": -1, "b*": 5, "C*": 5}, "sunlight_absorbed_by_an_opaque_piece_percent": 48, "daylight_through_a_10_nm_film_percent": 23, "width_of_hyperbolic_range_eV": 0.0, "absorption_of_a_small_sphere_in_water_um2_per_um3": {"400 to 700 nm": 15, "700 to 1350 nm": 5.6}, "mean_interband_ε2_from_800_to_2500_nm": 25}, "ground_state": {"method": "r²SCAN", "program": "dft", "energy_above_hull_meV_per_atom": 95, "magnetic_order": "antiferromagnetic"}, "notes_on_the_results": {"notes": ["The free electrons' plasma energy is 3.71 eV (3.6 across c and 4.0 along c). The plasmon is given for light polarised along c, where the crystal conducts best. That polarisation's ε₁ first rises through zero at 1.10 eV, but with an ε₂ of 22 that is too damped to count as a plasmon. The lowest zero that is sharp, or has little loss, is the plasmon at 14.55 eV.", "Up to 8 eV, the mean ε₂ of the transitions between bands has local peaks of 40 at 0.5 eV and 22 at 1.9 eV. For light polarised along c, the ε₂ of the transitions between bands is already over 1 at 0.3 eV, the lowest energy that is looked at, so no onset is given. A clear window, in which it stays under 1 just above the plasmon, is looked for only where the plasmon lies under 5 eV.", "The absorption of a small sphere of it in water has no strong, clear peak between 0.5 and 5 eV, but rises to 44 μm² per μm³ by 5 eV. The sphere's plasmon needs ε₁ near −3.5 and a small ε₂.", "From 5.31 eV to 6.47 eV, ε₁ is negative for one polarisation and positive for another, and that is the widest of several such stretches. But to count as hyperbolic it has to be larger in size than ε₂ in both, and no such range is 0.05 eV wide. Within that stretch it comes nearest at 5.76 eV, where ε is 2.4 + 7.7i across c and −2.7 + 7.0i along c.", "The remaining notes are on the crystal's structure and ground state.", "Only some starts reach its moments, and DFT often gives such a metal moments that the real one lacks, so this one's may not be real."]}, "run_times": {"this_property": ["r²SCAN single point with independent-particle optics (5 atoms, 1,296 k-points, 648-point k-mesh for the optics, 77 bands, k·p interpolation between the k-points, spin-polarised): 2.1 min on 4 vCPUs (Intel Xeon)."]}}